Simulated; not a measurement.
{"series": "Responses to fields and strains: GaN with 3n Zr on cation sites and n cation vacancies, in a cell of 48 formula units, stress-free", "what_changes": "the number n", "about": "These values are gathered from the members' own records, and the series may have further members that aren't given here. A pair of members is compared in the methods that have both. The methods disagree on it if two put it in opposite orders, each by more than any stated margin, and it's otherwise too close to tell if one is within that margin. Signs are counted likewise. A percentage is null where the mean size is within the margin. Agreement between methods doesn't show that they're right.", "quantities": [{"quantity": "the wurtzite phase's static permittivity along c", "methods_and_checks": ["DFT, for one domain at 0 K, from structures that the learned potential PET-MAD proposed. Each functional has its own relaxations. Against measurements, the static permittivity of stress-free cells in r²SCAN+rVV10 had errors of +0 to +1% (2 values) in GaN."], "members": [{"member": "n = 0 (Ga48N48)", "r²SCAN+rVV10": 10.54, "r²SCAN": 10.63, "PBEsol": 11.19, "LDA": 10.7, "HSE06": 10.28}, {"member": "n = 1 (Ga44Zr3N48)", "r²SCAN+rVV10": 11.58, "r²SCAN": 11.65, "PBEsol": 12.28, "LDA": 11.81, "HSE06": 11.24}, {"member": "n = 2 (Ga40Zr6N48)", "r²SCAN+rVV10": 14.72, "r²SCAN": 14.93, "PBEsol": 15.73, "LDA": 15.18, "HSE06": 14.62}, {"member": "n = 3 (Ga36Zr9N48)", "r²SCAN+rVV10": 18.95, "PBEsol": 19.5, "LDA": 17.69}], "agreement": {"margin": 0.05, "all methods": {"on_each_member's_sign": {"agree": 4, "disagree": 0}, "on_each_pair's_order": {"agree": 6, "disagree": 0}}, "PBEsol against r²SCAN+rVV10": {"on_each_member's_sign": {"agree": 4, "disagree": 0}, "on_each_pair's_order": {"agree": 6, "disagree": 0}, "mean_difference": 0.728, "mean_absolute_difference_as_percent_of_the_mean_size": 5.2, "mean_absolute_difference_in_changes_between_members_as_percent_of_their_mean_size": 5.0}, "LDA against r²SCAN+rVV10": {"on_each_member's_sign": {"agree": 4, "disagree": 0}, "on_each_pair's_order": {"agree": 6, "disagree": 0}, "mean_difference": -0.102, "mean_absolute_difference_as_percent_of_the_mean_size": 3.8, "mean_absolute_difference_in_changes_between_members_as_percent_of_their_mean_size": 18.4}, "r²SCAN against r²SCAN+rVV10": {"on_each_member's_sign": {"agree": 3, "disagree": 0}, "on_each_pair's_order": {"agree": 3, "disagree": 0}, "mean_difference": 0.123, "mean_absolute_difference_as_percent_of_the_mean_size": 1.0, "mean_absolute_difference_in_changes_between_members_as_percent_of_their_mean_size": 3.3}, "HSE06 against r²SCAN+rVV10": {"on_each_member's_sign": {"agree": 3, "disagree": 0}, "on_each_pair's_order": {"agree": 3, "disagree": 0}, "mean_difference": -0.233, "mean_absolute_difference_as_percent_of_the_mean_size": 1.9, "mean_absolute_difference_in_changes_between_members_as_percent_of_their_mean_size": 5.7}}}, {"quantity": "the wurtzite phase's e33, in C/m²", "methods_and_checks": ["DFT, for one domain at 0 K, from structures that the learned potential PET-MAD proposed. Each functional has its own relaxations. This quantity wasn't checked against measurements in GaN."], "members": [{"member": "n = 0 (Ga48N48)", "r²SCAN+rVV10": 0.79, "r²SCAN": 0.73, "PBEsol": 0.75, "LDA": 0.81, "HSE06": 0.77}, {"member": "n = 1 (Ga44Zr3N48)", "r²SCAN+rVV10": 0.94, "r²SCAN": 0.86, "PBEsol": 0.9, "LDA": 0.97, "HSE06": 0.9}, {"member": "n = 2 (Ga40Zr6N48)", "r²SCAN+rVV10": 1.56, "r²SCAN": 1.42, "PBEsol": 1.52, "LDA": 1.73, "HSE06": 1.43}, {"member": "n = 3 (Ga36Zr9N48)", "r²SCAN+rVV10": 0.64, "PBEsol": 0.78, "LDA": 0.83}], "agreement": {"margin": 0.015, "all methods": {"on_each_member's_sign": {"agree": 4, "disagree": 0}, "on_each_pair's_order": {"agree": 5, "disagree": 1}}, "PBEsol against r²SCAN+rVV10": {"on_each_member's_sign": {"agree": 4, "disagree": 0}, "on_each_pair's_order": {"agree": 5, "disagree": 1}, "mean_difference": 0.005, "mean_absolute_difference_as_percent_of_the_mean_size": 6.6, "mean_absolute_difference_in_changes_between_members_as_percent_of_their_mean_size": 18.6}, "LDA against r²SCAN+rVV10": {"on_each_member's_sign": {"agree": 4, "disagree": 0}, "on_each_pair's_order": {"agree": 5, "disagree": 1}, "mean_difference": 0.102, "mean_absolute_difference_as_percent_of_the_mean_size": 10.4, "mean_absolute_difference_in_changes_between_members_as_percent_of_their_mean_size": 22.3}, "r²SCAN against r²SCAN+rVV10": {"on_each_member's_sign": {"agree": 3, "disagree": 0}, "on_each_pair's_order": {"agree": 3, "disagree": 0}, "mean_difference": -0.0933, "mean_absolute_difference_as_percent_of_the_mean_size": 8.5, "mean_absolute_difference_in_changes_between_members_as_percent_of_their_mean_size": 10.4}, "HSE06 against r²SCAN+rVV10": {"on_each_member's_sign": {"agree": 3, "disagree": 0}, "on_each_pair's_order": {"agree": 3, "disagree": 0}, "mean_difference": -0.0633, "mean_absolute_difference_as_percent_of_the_mean_size": 5.8, "mean_absolute_difference_in_changes_between_members_as_percent_of_their_mean_size": 14.3}}}, {"quantity": "the wurtzite phase's d33 with its plane clamped, in pm/V", "methods_and_checks": ["DFT, for one domain at 0 K, from structures that the learned potential PET-MAD proposed. Each functional has its own relaxations. This quantity wasn't checked against measurements in GaN."], "members": [{"member": "n = 0 (Ga48N48)", "r²SCAN+rVV10": 1.96, "r²SCAN": 1.82, "PBEsol": 1.96, "LDA": 1.98, "HSE06": 1.92}, {"member": "n = 1 (Ga44Zr3N48)", "r²SCAN+rVV10": 2.7, "r²SCAN": 2.5, "PBEsol": 2.74, "LDA": 2.77, "HSE06": 2.6}, {"member": "n = 2 (Ga40Zr6N48)", "r²SCAN+rVV10": 5.54, "r²SCAN": 5.0, "PBEsol": 5.75, "LDA": 6.31, "HSE06": 5.05}, {"member": "n = 3 (Ga36Zr9N48)", "r²SCAN+rVV10": 2.25, "PBEsol": 2.85, "LDA": 2.84}], "agreement": {"margin": 0.05, "all methods": {"on_each_member's_sign": {"agree": 4, "disagree": 0}, "on_each_pair's_order": {"agree": 5, "disagree": 1}}, "PBEsol against r²SCAN+rVV10": {"on_each_member's_sign": {"agree": 4, "disagree": 0}, "on_each_pair's_order": {"agree": 5, "disagree": 1}, "mean_difference": 0.213, "mean_absolute_difference_as_percent_of_the_mean_size": 6.8, "mean_absolute_difference_in_changes_between_members_as_percent_of_their_mean_size": 17.6}, "LDA against r²SCAN+rVV10": {"on_each_member's_sign": {"agree": 4, "disagree": 0}, "on_each_pair's_order": {"agree": 5, "disagree": 1}, "mean_difference": 0.362, "mean_absolute_difference_as_percent_of_the_mean_size": 11.6, "mean_absolute_difference_in_changes_between_members_as_percent_of_their_mean_size": 24.8}, "r²SCAN against r²SCAN+rVV10": {"on_each_member's_sign": {"agree": 3, "disagree": 0}, "on_each_pair's_order": {"agree": 3, "disagree": 0}, "mean_difference": -0.293, "mean_absolute_difference_as_percent_of_the_mean_size": 8.6, "mean_absolute_difference_in_changes_between_members_as_percent_of_their_mean_size": 11.2}, "HSE06 against r²SCAN+rVV10": {"on_each_member's_sign": {"agree": 3, "disagree": 0}, "on_each_pair's_order": {"agree": 3, "disagree": 0}, "mean_difference": -0.21, "mean_absolute_difference_as_percent_of_the_mean_size": 6.2, "mean_absolute_difference_in_changes_between_members_as_percent_of_their_mean_size": 12.6}}}, {"quantity": "the wurtzite phase's thickness coupling kt², in %", "methods_and_checks": ["DFT, for one domain at 0 K, from structures that the learned potential PET-MAD proposed. Each functional has its own relaxations. This quantity wasn't checked against measurements in GaN."], "members": [{"member": "n = 0 (Ga48N48)", "r²SCAN+rVV10": 1.6, "r²SCAN": 1.4, "PBEsol": 1.5, "LDA": 1.7, "HSE06": 1.6}, {"member": "n = 1 (Ga44Zr3N48)", "r²SCAN+rVV10": 2.4, "r²SCAN": 2.1, "PBEsol": 2.2, "LDA": 2.5, "HSE06": 2.3}, {"member": "n = 2 (Ga40Zr6N48)", "r²SCAN+rVV10": 6.2, "r²SCAN": 5.1, "PBEsol": 5.9, "LDA": 7.5, "HSE06": 5.3}, {"member": "n = 3 (Ga36Zr9N48)", "r²SCAN+rVV10": 0.9, "PBEsol": 1.3, "LDA": 1.5}], "agreement": {"margin": 0.15, "all methods": {"on_each_member's_sign": {"agree": 4, "disagree": 0}, "on_each_pair's_order": {"agree": 6, "disagree": 0}}, "PBEsol against r²SCAN+rVV10": {"on_each_member's_sign": {"agree": 4, "disagree": 0}, "on_each_pair's_order": {"agree": 6, "disagree": 0}, "mean_difference": -0.05, "mean_absolute_difference_as_percent_of_the_mean_size": 9.0, "mean_absolute_difference_in_changes_between_members_as_percent_of_their_mean_size": 13.2}, "LDA against r²SCAN+rVV10": {"on_each_member's_sign": {"agree": 4, "disagree": 0}, "on_each_pair's_order": {"agree": 6, "disagree": 0}, "mean_difference": 0.525, "mean_absolute_difference_as_percent_of_the_mean_size": 18.9, "mean_absolute_difference_in_changes_between_members_as_percent_of_their_mean_size": 24.6}, "r²SCAN against r²SCAN+rVV10": {"on_each_member's_sign": {"agree": 3, "disagree": 0}, "on_each_pair's_order": {"agree": 3, "disagree": 0}, "mean_difference": -0.533, "mean_absolute_difference_as_percent_of_the_mean_size": 15.7, "mean_absolute_difference_in_changes_between_members_as_percent_of_their_mean_size": 19.6}, "HSE06 against r²SCAN+rVV10": {"on_each_member's_sign": {"agree": 3, "disagree": 0}, "on_each_pair's_order": {"agree": 3, "disagree": 0}, "mean_difference": -0.333, "mean_absolute_difference_as_percent_of_the_mean_size": 9.8, "mean_absolute_difference_in_changes_between_members_as_percent_of_their_mean_size": 19.6}}}, {"quantity": "the wurtzite phase's C33, in GPa", "methods_and_checks": ["DFT, for one domain at 0 K, from structures that the learned potential PET-MAD proposed. Each functional has its own relaxations. Against measurements, the stiffness of stress-free cells in r²SCAN+rVV10 had errors of −2 to +5% (5 values) in GaN."], "members": [{"member": "n = 0 (Ga48N48)", "r²SCAN+rVV10": 404.0, "r²SCAN": 399.0, "PBEsol": 382.0, "LDA": 409.0, "HSE06": 401.0}, {"member": "n = 1 (Ga44Zr3N48)", "r²SCAN+rVV10": 348.0, "r²SCAN": 345.0, "PBEsol": 328.0, "LDA": 350.0, "HSE06": 347.0}, {"member": "n = 2 (Ga40Zr6N48)", "r²SCAN+rVV10": 282.0, "r²SCAN": 283.0, "PBEsol": 264.0, "LDA": 275.0, "HSE06": 284.0}, {"member": "n = 3 (Ga36Zr9N48)", "r²SCAN+rVV10": 286.0, "PBEsol": 273.0, "LDA": 292.0}], "agreement": {"margin": 1.5, "all methods": {"on_each_member's_sign": {"agree": 4, "disagree": 0}, "on_each_pair's_order": {"agree": 6, "disagree": 0}}, "PBEsol against r²SCAN+rVV10": {"on_each_member's_sign": {"agree": 4, "disagree": 0}, "on_each_pair's_order": {"agree": 6, "disagree": 0}, "mean_difference": -18.2, "mean_absolute_difference_as_percent_of_the_mean_size": 5.5, "mean_absolute_difference_in_changes_between_members_as_percent_of_their_mean_size": 6.8}, "LDA against r²SCAN+rVV10": {"on_each_member's_sign": {"agree": 4, "disagree": 0}, "on_each_pair's_order": {"agree": 6, "disagree": 0}, "mean_difference": 1.5, "mean_absolute_difference_as_percent_of_the_mean_size": 1.5, "mean_absolute_difference_in_changes_between_members_as_percent_of_their_mean_size": 9.8}, "r²SCAN against r²SCAN+rVV10": {"on_each_member's_sign": {"agree": 3, "disagree": 0}, "on_each_pair's_order": {"agree": 3, "disagree": 0}, "mean_difference": -2.33, "mean_absolute_difference_as_percent_of_the_mean_size": 0.9, "mean_absolute_difference_in_changes_between_members_as_percent_of_their_mean_size": 4.9}, "HSE06 against r²SCAN+rVV10": {"on_each_member's_sign": {"agree": 3, "disagree": 0}, "on_each_pair's_order": {"agree": 3, "disagree": 0}, "mean_difference": -0.667, "mean_absolute_difference_as_percent_of_the_mean_size": 0.6, "mean_absolute_difference_in_changes_between_members_as_percent_of_their_mean_size": 4.1}}}]}